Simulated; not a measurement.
{"formula": "Sc4As3Te", "space_group": "P6_3/mmc", "property": "optical response and colour of a metal", "method": {"name": "r²SCAN", "program": "dft", "known_error": "In our tests on 21 metals, its reflectance near 633 nm missed the measured one by 4 percentage points in the median, but by 19 to 28 in copper, TiN and AuAl₂, and in an earlier test by 38 in VN."}, "notes": ["The spectrum is that of independent particles, without local fields or spin–orbit coupling. The free electrons' damping isn't calculated, but taken as 0.1 eV. The transitions between bands are smeared by 0.1 eV, and their lifetimes, which would smooth peaks and dips, are left out.", "A reflectance is a flat surface's at normal incidence, and the colour is that of its mirror reflection in daylight. They and ε are means over polarisations. The film is free-standing and has that mean ε, and the sunlight is AM1.5G. The sphere is far smaller than the wavelength, and a value for a range is a mean over photon energy.", "The lowest plasmon is taken as the first energy at which ε₁ rises through zero with an ε₂ under 2, or under 5 if that zero is sharp. The strongest peak of energy loss can lie far higher. Over 8 eV ε₁ often grazes zero, so the plasmon can be many eV wide, and another zero could have counted. Its energy hasn't been tested against measurement."], "caution": "The crystal's structure or ground state is in some doubt; see the notes after the results.", "structure": {"cell": {"a": 3.939, "c": 25.781}, "sites": [["Sc", "4e", 0, 0, 0.1751], ["Sc", "4f", "1/3", "2/3", 0.0585], ["As", "2a", 0, 0, 0], ["As", "4f", "1/3", "2/3", 0.6206], ["Te", "2c", "1/3", "2/3", 0.25]], "relaxed_in": "r²SCAN", "starting_structure": "a guess, made by putting other elements into another crystal's structure, and relaxing or resizing it with learned potentials"}, "values": {"unscreened_plasma_energy_of_free_electrons_eV": 2.58, "least_unscreened_plasma_energy_over_polarisations_eV": 0.58, "polarisation_of_plasmon_and_onset": "across c", "lowest_plasmon_eV": 17.15, "interband_onset_eV": 0.37, "reflectance_percent": {"450 nm": 42, "550 nm": 38, "633 nm": 35, "650 nm": 35}, "permittivity_at_633_nm": {"ε1": 9.6, "ε2": 8.9}, "interband_ε2": {"0.5 eV": 24, "0.75 eV": 32, "1 eV": 10, "1.25 eV": 7.1, "1.5 eV": 8.3, "2 eV": 9.0, "3 eV": 12, "5 eV": 9.0}, "colour_CIELAB": {"L*": 68, "a*": -2, "b*": -4, "C*": 5}, "sunlight_absorbed_by_an_opaque_piece_percent": 60, "daylight_through_a_10_nm_film_percent": 37, "width_of_hyperbolic_range_eV": 0.17, "absorption_of_a_small_sphere_in_water_um2_per_um3": {"400 to 700 nm": 11, "700 to 1350 nm": 7.4}, "mean_interband_ε2_from_800_to_2500_nm": 17}, "ground_state": {"method": "r²SCAN", "program": "dft", "energy_above_hull_meV_per_atom": 1, "magnetic_order": "none"}, "notes_on_the_results": {"notes": ["The free electrons' plasma energy is 2.58 eV (3.1 across c and 0.6 along c). The plasmon is given for light polarised across c, where the crystal conducts best. That polarisation's ε₁ first rises through zero at 0.85 eV, but with an ε₂ of 12 that is too damped to count as a plasmon. The lowest zero that is sharp, or has little loss, is the plasmon at 17.15 eV.", "Up to 8 eV, the mean ε₂ of the transitions between bands has local peaks of 40 at 0.6 eV and 14 at 2.7 eV. For light polarised across c, the ε₂ of the transitions between bands first reaches 1 at 0.37 eV. A clear window, in which it stays under 1 just above the plasmon, is looked for only where the plasmon lies under 5 eV.", "Between 0.5 and 5 eV, a small sphere of it in water absorbs with its most prominent peak at 1.16 eV, where its cross-section for each volume is 9.5 μm² per μm³ and ε is −2.7 + 8.1i for the polarisation that absorbs most. By 5 eV that cross-section has risen further, to 52. The sphere's plasmon needs ε₁ near −3.5 and a small ε₂.", "From 0.3 eV, the lowest energy that is looked at, to 0.47 eV the crystal is hyperbolic: ε₁ is negative for one polarisation and positive for another, and in both larger in size than ε₂. The loss matters least at 0.32 eV, where ε is −65 + 28i across c and 63 + 3.4i along c. Its upper end is set by the negative ε₁, and just beyond it ε is −14 + 15i across c.", "The remaining notes are on the crystal's structure and ground state.", "Learned potentials relaxed some other structures of this formula and put them higher, and DFT didn't calculate them, so one may still be lower."]}, "run_times": {"this_property": ["r²SCAN single point with independent-particle optics (16 atoms, 242 k-points, 138 empty bands, k·p interpolation between the k-points): 81 min on 4 vCPUs (AMD EPYC)."]}}